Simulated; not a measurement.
{"formula": "PrCuSn", "space_group": "P6_3/mmc", "property": "Seebeck coefficient against doping and temperature", "of": {"carriers": "holes"}, "method": {"name": "Boltzmann equation at a constant relaxation time, on HSE06's bands without spin–orbit coupling, as our own script fitted them to its levels and r²SCAN's", "program": "Our DFT code and BoltzTraP2 26.3.1", "known_error": "In our tests on five undoped semimetals at 300 K, it had the wrong sign in two, and missed the measured coefficients by 8 to 79 μV/K, while it gave another, Fe₂VAl, a false gap of about 1 eV. In later tests with our DFT code on ScAs and WSi₂, whose bands overlap by over 1 eV, it had the right signs, and missed their small coefficients by up to 7 μV/K. Our only test on a doped crystal whose bands overlap by over 0.1 eV in r²SCAN was Cu₃SbSe₄, which is really a semiconductor, and there it missed measured coefficients by up to 370 μV/K. Those tests were with spin–orbit coupling."}, "notes": ["Each mass is that of one parabolic band with as many holes and the same conductivity or Seebeck coefficient. Those are of the holes alone, and count the undoped crystal's own among them.", "The values without an axis are for grains of all orientations side by side.", "While one sign of carrier conducts, the coefficient depends on how the relaxation time changes with energy, and not on its length. The second set of values has scattering in proportion to the density of states, which in doped crystals missed measurements by more, nearly always falling short, and sometimes had the wrong sign. Among undoped semimetals it had the measured sign in CoSi, NbP, NbAs, TaAs and ScAs, but on r²SCAN's bands not in Fe₂VAl.", "Doping only moves the Fermi level in the static crystal's bands, which is crude at 10²¹ per cm³. Phonon drag and polarons are left out, and whether the crystal can be so doped or so heated isn't calculated.", "The remaining notes are on the crystal's structure and ground state.", "Pr is calculated as trivalent, with its 4f electrons held in the core, so their moment and levels are left out. Its PAW file is pslibrary's, regenerated with an added f projector that was set by agreement with VASP.", "The ground state's values with spin–orbit coupling are our DFT code's without it, plus the changes that VASP finds in r²SCAN, since our DFT code can't add it with our PAW files that hold 4f electrons in the core."], "caution": "Some of these results are doubtful; see the notes after them.", "structure": {"cell": {"a": 4.532, "c": 8.159}, "sites": [["Pr", "2a", 0, 0, 0], ["Cu", "2c", "1/3", "2/3", 0.25], ["Sn", "2d", "1/3", "2/3", 0.75]], "relaxed_in": "r²SCAN", "starting_structure": "a calculated one from the Materials Project"}, "values": {"net_doping_per_cm3": [1e+18, 1e+19, 1e+20, 1e+21], "seebeck_coefficient_microvolt_per_K": {"300 K": [-7, -7, -7, -5], "600 K": [-15, -15, -14, -10], "900 K": [-21, -21, -21, -13]}, "seebeck_coefficient_with_scattering_by_density_of_states_microvolt_per_K": {"300 K": [11, 11, 10, 3], "600 K": [19, 19, 17, 4], "900 K": [23, 23, 21, 5]}, "seebeck_coefficient_by_axis_microvolt_per_K": {"a": {"300 K": [-9, -9, -9, -9], "600 K": [-19, -19, -19, -16], "900 K": [-25, -25, -25, -19]}, "c": {"300 K": [6, 6, 6, 7], "600 K": [6, 6, 7, 12], "900 K": [-4, -4, -2, 11]}}, "conductivity_over_relaxation_time_1e18_per_ohm_m_s": {"300 K": [160, 160, 160, 140], "600 K": [160, 160, 160, 140], "900 K": [160, 160, 160, 140]}, "conductivity_over_relaxation_time_by_axis_1e18_per_ohm_m_s": {"a": {"300 K": [200, 200, 200, 160], "600 K": [200, 200, 190, 170], "900 K": [200, 200, 190, 170]}, "c": {"300 K": [76, 76, 77, 86], "600 K": [77, 77, 78, 87], "900 K": [82, 82, 82, 87]}}, "undoped_seebeck_coefficient_microvolt_per_K": {"300 K": -7, "600 K": -15, "900 K": -21}, "undoped_seebeck_coefficient_with_scattering_by_density_of_states_microvolt_per_K": {"300 K": 11, "600 K": 19, "900 K": 23}, "undoped_seebeck_coefficient_by_axis_microvolt_per_K": {"a": {"300 K": -9, "600 K": -19, "900 K": -25}, "c": {"300 K": 6, "600 K": 6, "900 K": -4}}, "undoped_conductivity_over_relaxation_time_1e18_per_ohm_m_s": {"300 K": 160, "600 K": 160, "900 K": 160}, "undoped_conductivity_over_relaxation_time_by_axis_1e18_per_ohm_m_s": {"a": {"300 K": 200, "600 K": 200, "900 K": 200}, "c": {"300 K": 76, "600 K": 77, "900 K": 82}}, "undoped_carriers_of_each_sign_per_cm3": {"300 K": 7.5e+20, "600 K": 8e+20, "900 K": 8.8e+20}, "fermi_level_below_the_valence_band_top_eV": {"300 K": [1.04, 1.05, 1.06, 1.2], "600 K": [1.05, 1.05, 1.07, 1.2], "900 K": [1.07, 1.07, 1.08, 1.21]}, "conductivity_mass_in_electron_masses": {"300 K": [0.27, 0.27, 0.28, 0.34], "600 K": [0.28, 0.28, 0.29, 0.35], "900 K": [0.3, 0.3, 0.31, 0.37]}, "seebeck_mass_in_electron_masses": {"300 K": [0.42, 0.42, 0.41, 0.45], "600 K": [0.41, 0.41, 0.41, 0.43], "900 K": [0.4, 0.4, 0.4, 0.42]}, "overlap_of_these_bands_eV": 1.36}, "ground_state": {"method": "r²SCAN", "program": "our DFT code", "energy_above_hull_meV_per_atom": 0, "magnetic_order_without_4f_moments": "none"}, "notes_on_the_results": {"notes": ["The bands are r²SCAN's, corrected by a fit to HSE06's own levels at 78 k-points. Near the edges the fit misses a point that is left out of it by about 7 meV, on average.", "The bands have an overlap of 1.36 eV, against an overlap of 1.18 eV in r²SCAN. A narrow gap or an overlap can change much with the method, and these results with it. The 4f electrons of Pr are held in the core. That leaves out their moments, which would scatter the carriers, and their levels, which may lie in the gap and trap them.", "Within 0.3 eV of their top, the valence bands have maxima at a point near k = (0, 0, 0.13) (2 valleys). Here k is in the reciprocal axes of the conventional cell. Valleys with a barrier of under 15 meV between them count as one.", "These bands leave out spin–orbit coupling, which our DFT code can't give with the PAW files that we made to hold 4f in the core. It would change the coefficient wherever it splits or moves a band's edge. In VASP's r²SCAN, the bands have an overlap of 1.18 eV with it, and an overlap of 1.18 eV without.", "BoltzTraP2 interpolated the bands from 683 k-points that symmetry leaves distinct, and misses further points in and around the overlap by about 4 meV.", "If the real crystal has a gap, even HSE06 may leave it too narrow or closed, since the structure was relaxed without one, which can move the bonds that set it.", "The undoped crystal's own electrons and holes change the coefficient by 10 μV/K or more up to 10²¹ per cm³ at 300 K, up to 10²¹ at 600 K and up to 10²¹ at 900 K, and the second set's often at heavier doping and lower temperature too. Those values, of which some even have their sign reversed, hang on the overlap, and on giving electrons and holes the same relaxation time.", "The undoped values hang on the overlap, and the coefficient above all on the assumption that electrons and holes have the same relaxation time. At 300, 600 and 900 K the two sets disagree even in its sign, so the bands alone don't settle it.", "No doping that was calculated gives the coefficient the carriers' own sign, so they have no power factor."]}, "run_times": {"this_property": ["Our DFT code, r²SCAN single point with band energies, 6 runs (6 atoms, 405 k-points): from 8 s (bands at 4 k-points) to 41 s (bands at 178 k-points) on 4 vCPUs, summing to 91 s.", "Our DFT code, r²SCAN single point with band energies, 2 runs (6 atoms, 405 k-points): 9 s (bands at 252 k-points) and 10 s (bands at 243 k-points) on 16 vCPUs (AMD EPYC).", "Gaussian-process model of a hybrid's correction to the bands, 4 runs: 1 to 2 s each on 4 vCPUs (AMD EPYC), summing to 7 s.", "Our DFT code, HSE06 single point with band energies, 3 runs (6 atoms, 75 k-points, light settings): from 2.6 min (bands at 20 k-points) to 3.0 min (bands at 28 k-points) on 16 vCPUs (AMD EPYC), summing to 8.2 min.", "BoltzTraP2, band interpolation and Boltzmann transport (6 atoms, 11 bands, 683 irreducible k-points): 36 s on 4 vCPUs (AMD EPYC).", "BoltzTraP2, band interpolation and search for valleys (6 atoms, 11 bands, 683 irreducible k-points): 28 s on 4 vCPUs (AMD EPYC).", "Together these used 2.5 vCPU-hours."]}}